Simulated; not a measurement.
{"formula": "YAl2", "space_group": "Fd-3m", "property": "a first look at the mean thermal expansion and, from orthorhombic up, each axis's", "method": {"name": "quasi-harmonic phonons in a learned potential, starting from the crystal as relaxed in r²SCAN", "program": "the learned potential PET-MAD", "settings": {"potential": "PET-MAD"}, "run_in": "PET-MAD", "by_quantity": ["bulk modulus: PET-MAD, Reuss's bound at 300 K, on a structure that the potential relaxed and DFT didn't", "Grüneisen parameter, linear thermal expansion: PET-MAD, quasi-harmonic to first order, on a structure that the potential relaxed and DFT didn't, at 300 K", "heat capacity: PET-MAD, quasi-harmonic to first order, at constant pressure, on a structure that the potential relaxed and DFT didn't, at 300 K", "mean linear thermal expansion: PET-MAD, quasi-harmonic to first order, on a structure that the potential relaxed and DFT didn't"], "in_general": "The potential, not DFT, relaxes the crystal, whose phonons are calculated with it pulled and pushed. Grüneisen's relation gives the expansion, at the volume of 0 K. A potential's phonons can change erratically with strain. Which axis expands most is often wrong. The potential gives the forces and stresses. Our own scripts relax the crystal and take its compliance and force constants by finite differences, phonopy interpolates those, and the scripts sum over the modes.", "caveats": ["This first-order formula was chosen here over the full quasi-harmonic one because it matched measured expansions better, and this crystal may have been among those compared."]}, "values": {"mean_linear_thermal_expansion_at_300_K_by_a_learned_potential_in_10⁻⁶/K": 12.7, "mean_linear_thermal_expansion_from_300_to_1000_K_by_a_learned_potential_in_10⁻⁶/K": 13.5, "mean_Grüneisen_parameter_at_300_K_by_a_learned_potential": 1.42, "thermal_pressure_coefficient_at_300_K_by_a_learned_potential_in_MPa/K": 2.66, "Reuss_bulk_modulus_at_300_K_by_a_learned_potential_in_GPa": "69.0 (and 70.4 at 0 K without vibrations)", "heat_capacity_at_constant_pressure_at_300_K_by_a_learned_potential_in_J/(K·mol_of_atoms)": 23.4, "thermal_expansion_along_a_at_300_K_by_a_learned_potential_in_10⁻⁶/K": 12.7, "thermal_expansion_along_b_at_300_K_by_a_learned_potential_in_10⁻⁶/K": 12.7, "thermal_expansion_along_c_at_300_K_by_a_learned_potential_in_10⁻⁶/K": 12.7}, "structure": {"origin_choice": 2, "cell": {"a": 7.855}, "sites": [["Y", "8a", 0.125, 0.125, 0.125], ["Al", "16d", 0.5, 0.5, 0.5]], "relaxed_in": "r²SCAN", "starting_structure": "a calculated one from the Materials Project"}, "notes_on_the_results": {"notes": ["Thermal expansion, quasi-harmonic to first order, in the learned potential PET-MAD, which learned r²SCAN. The potential itself relaxed the crystal, to 20.26 Å³ per atom, and every value here is for that structure, which DFT didn't relax. The phonons are on a dense mesh, with the crystal pulled and pushed a little. It leaves out electrons, spins, defects, melting and other changes of phase, and any anharmonicity beyond the modes' shift with strain.", "At 300 K the mean linear coefficient is 12.7 × 10⁻⁶/K. The mean coefficient is 7.1 at 100 K, 11.5 at 200 K, 13.2 at 400 K, 13.5 at 500 K, 13.7 at 700 K, 13.8 at 1000 K and 13.8 at 1300 K, and averages 13.5 from 300 to 1000 K. The modes and the stiffness are kept as at 0 K, so a real crystal's coefficient usually rises further when hot.", "At 300 K the coefficient is the mean Grüneisen parameter, 1.42, times the heat capacity, 1.87 J/(K cm³), over three times the bulk modulus, 69.7 GPa by Reuss's bound, all at the volume that zero-point motion gives at 0 K. The first two multiply to the thermal pressure coefficient, by which the pressure rises at fixed volume: 2.66 MPa/K.", "The lowest third of the modes, at 124 cm⁻¹ on average and with 89% of their kinetic energy on Y, have a Grüneisen parameter of 1.15, and add 3.6 × 10⁻⁶/K to the mean coefficient. For the middle third (201 cm⁻¹, 90% on Al) those are 1.44 and 4.3, and for the highest (271 cm⁻¹, 98% on Al) 1.71 and 4.8.", "Zero-point motion changes the static crystal's volume by +0.63%, and warming to 300 K by a further +0.74%. That takes the bulk modulus from the static crystal's 70.4 GPa to 69.0. The heat capacity at 300 K is 23.0 J/(K·mol of atoms) at constant volume, and 23.4 at constant pressure."]}, "run_times": {"this_calculation": ["The learned potential PET-MAD, relaxation (6 atoms): 17 s on 4 vCPUs (AMD EPYC).", "The learned potential PET-MAD, relaxation, and quasi-harmonic phonons in supercells (6-atom unit cell): 63 s on 4 vCPUs (AMD EPYC).", "Together these used 5.3 vCPU-minutes."]}}